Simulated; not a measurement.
{"formula": "HfSiO4", "space_group": "I4_1/amd", "property": "a dopant's or impurity's charge states, levels and formation energy", "of": {"defect": "Cd on Hf's site"}, "series": ["Guests on Hf's site in HfSiO4 (I4_1/amd)", "Cd on Hf's site in different crystals"], "results": {"r²SCAN": {"method": {"name": "r²SCAN supercell at one k-point, searched from several starting structures in PBEsol, corrected for its size, and set against HSE06's band edges, with the energies of the states that are stable or nearly so from a larger supercell of 252 atoms", "program": "VASP 6.6.1 for the supercells and the alignment of the band edges, and our DFT code for the host's permittivities, gap in HSE06 and competing phases, with our own scripts for the search, the relaxations and the size correction", "known_error": "As it's run here, against 16 measured levels of s and p elements on a site (12 in Si or Ge), this method was 0.09 eV off on average, or 7% of the gap (34% at worst), where guessing mid-gap is 31% off. That passed our mark. It gave no value for 2 more. The tests of the method as it's run here weren't blind: the calculation, and our rules for which values count, were refined after results on those cases had been seen, though nothing was fitted to them. Localised holes have come out as much as 0.8 eV too deep, which for Zn in Ga₂O₃ was 108% of the measured depth. Formation energies were checked only for 8 interstitial 3d metals in Si, and were 0.43 eV (16%) from measured ones on average, and mostly too low.", "formation_energies": "They are VASP's, all lowered by 0.21 eV, which is our DFT code's difference from it on single points at a charge of −2, each with its own elements. That is because VASP's PAW files here are lighter."}, "values": {"host_band_gap_in_HSE06_eV": 7.25, "stable_charges": [0, -1, -2], "further_charges_may_be_stable": true, "transition_levels": [{"charges": "0/-1", "above_valence_band_eV": null, "below_conduction_band_eV": null}, {"charges": "-1/-2", "rests_on": "the carrier's orbital in the distorted cell without it, which avoids self-interaction", "above_valence_band_eV": 1.49, "below_conduction_band_eV": 5.75, "kind": "hole localised at the defect"}], "formation_energy_with_fermi_level_at_valence_band_top_eV": {"0": 5.65, "-1": 5.84, "-2": 7.33}, "formation_energy_with_fermi_level_in_mid_gap_eV": 0.09, "growth_for_these_energies": {"favours_the_defect": "most", "chemical_potentials_from_elements_at_0_K_eV": {"Cd": -1.59, "Hf": -9.37}, "in_equilibrium_with": ["O₂ gas at 1000 K and 1 bar", "solid CdSiO₃ from the Materials Project"]}, "unpaired_electrons": {"0": 0, "-1": 1, "-2": 0}, "capture_of_a_carrier": {"charge_before": -1, "captures": "electron", "zero_phonon_line_eV": 5.76, "relaxation_energy_eV": 1.11, "mean_phonon_energy_meV": 73, "huang_rhys_factor": 15.3, "classical_barrier_to_nonradiative_capture_eV": 4.84, "emission_peak_if_radiative_eV": 4.64, "emission_width_at_300_K_eV": 0.71}}, "bader_charges": {"method": "Bader's partition of r²SCAN's density in our DFT code, on VASP's structures and spins, in units of e. They are usually much smaller than formal charges.", "by_the_cell's_charge": {"+1": {"guest": 1.47, "atom_that_it_replaces": 2.81, "nearest_neighbours": [{"element": "O", "count": 7, "mean_charge": -1.34, "in_the_perfect_crystal": -1.53}]}, "0": {"guest": 1.44, "atom_that_it_replaces": 2.81, "nearest_neighbours": [{"element": "O", "count": 8, "mean_charge": -1.36, "in_the_perfect_crystal": -1.53}]}, "−2": {"guest": 1.45, "atom_that_it_replaces": 2.81, "nearest_neighbours": [{"element": "O", "count": 8, "mean_charge": -1.53, "in_the_perfect_crystal": -1.53}]}}}, "second_code": {"method": "Our DFT code repeated the stable states in r²SCAN as single points on VASP's structures and spins, with its own PAW files and its own energies of the elements. It then searched each for a lower electronic state, with the spin free and the atoms held. The structures, the band edges, any change in a larger supercell and any hydrogen-like estimate are taken from the first calculation, so those aren't checked. For a localised carrier only the closed shell at its structure was repeated, since its energy is taken from that.", "levels_above_valence_band": {"(−1/−2)": {"VASP_eV": 1.49, "dft_eV": 1.5, "difference_as_percent_of_the_gap": 0.2}}, "formation_energy_from_the_elements_in_mid_gap": {"VASP_eV": 8.08, "dft_eV": 7.87, "difference_as_percent": -2.6}, "search_by_charge": {"+1": "It found no state more than 0.05 eV lower.", "0": "It found no state more than 0.05 eV lower.", "−2": "It found no state more than 0.05 eV lower."}}}, "HSE06": {"method": {"name": "HSE06 supercell at one k-point, with the atoms relaxed from where r²SCAN left them after a search in PBEsol, and corrected for its size, with r²SCAN's changes of energy in a larger supercell of 252 atoms", "program": "Our DFT code, after the semilocal runs in VASP 6.6.1, with our own scripts for the search, the relaxations and the size correction", "known_error": "As it's run here, against 18 measured levels of s and p elements on a site (13 in Si or Ge), this method was 0.08 eV off on average, or 9% of the gap (36% at worst), and mostly too high, where guessing mid-gap is 32% off. That passed our mark. The tests of the method as it's run here weren't blind: the calculation, and our rules for which values count, were refined after results on those cases had been seen, though nothing was fitted to them. It usually binds a localised hole less deeply than the study in r²SCAN does."}, "values": {"host_band_gap_eV": 7.25, "stable_charges": null, "transition_levels": [{"charges": "+2/0", "above_valence_band_eV": null, "below_conduction_band_eV": null}, {"charges": "0/-2", "above_valence_band_eV": 1.01, "below_conduction_band_eV": 6.23}]}}, "DD-RSH-CAM": {"method": {"name": "DD-RSH-CAM supercell at one k-point, with the atoms relaxed from where r²SCAN left them after a search in PBEsol, and corrected for its size, with r²SCAN's changes of energy in a larger supercell of 252 atoms", "program": "Our DFT code, after the semilocal runs in VASP 6.6.1, with our own scripts for the search, the relaxations and the size correction", "known_error": "As it's run here, against 16 measured levels of s and p elements on a site (13 in Si or Ge), this method was 0.10 eV off on average, or 10% of the gap (42% at worst), and mostly too high, where guessing mid-gap is 31% off. That passed our mark. It gave no value for 2 more. The tests of the method as it's run here weren't blind: the calculation, and our rules for which values count, were refined after results on those cases had been seen, though nothing was fitted to them. Localised holes have come out over 1 eV too deep, which for Li in MgO is over 150% of the measured depth."}, "values": {"host_band_gap_eV": 8.89, "stable_charges": null, "transition_levels": [{"charges": "+2/0", "above_valence_band_eV": null, "below_conduction_band_eV": null}, {"charges": "0/-1", "above_valence_band_eV": 1.98, "below_conduction_band_eV": 6.92}, {"charges": "-1/-2", "above_valence_band_eV": 2.16, "below_conduction_band_eV": 6.73}], "capture_of_a_carrier": {"charge_before": -1, "captures": "electron", "zero_phonon_line_eV": 6.73, "relaxation_energy_eV": 1.46, "mean_phonon_energy_meV": 76, "huang_rhys_factor": 19.3, "classical_barrier_to_nonradiative_capture_eV": 4.74, "emission_peak_if_radiative_eV": 5.27, "emission_width_at_300_K_eV": 0.83}}}}, "agreement": "This defect has no settled list of stable charges in HSE06 or DD-RSH-CAM, so the functionals aren't compared on those, or on whether it has donor or acceptor levels. The one level that can be compared is (−1/−2): r²SCAN and DD-RSH-CAM put it 21% and 24% of the way up their gaps, and differ by 3% of the gap. Levels that aren't settled in r²SCAN, HSE06 and DD-RSH-CAM are left out of this comparison, and may differ more. These results aren't independent: the hybrids start from r²SCAN's structures and spins, or from each other's, and try no other charge, and r²SCAN takes HSE06's band edges.", "formation_energy_from_the_elements_in_mid_gap": {"about": "The guest comes from its element at 0 K, and any atom that it replaces returns to its own, so no compound limits their chemical potentials. The Fermi level is in the middle of HSE06's gap, and each method has its own lowest charge there. The elements have r²SCAN's structures and magnetic orders in each method, but for weak moments and moves worth under 0.05 eV, and any change that r²SCAN found in a larger supercell is added in each. Unless it's noted otherwise, the r²SCAN and rev-vdW-DF2 values are VASP's, shifted by our DFT code's difference from it on single points in r²SCAN. The HSE06 value comes from the same code and supercells as its levels, with no dispersion forces. The rev-vdW-DF2 value comes from single points in VASP on r²SCAN's structures and spins, at each charge within 0.5 eV of the lowest in r²SCAN. HSE06's and rev-vdW-DF2's formation energies haven't been checked against measurements. HSE06's value rests on elemental Hf, and a hybrid is poorly suited to a metal with partly filled d bands. The shift of VASP's values is 0.21 eV downwards.", "r²SCAN": {"program": "VASP, shifted towards our DFT code", "charge": -2, "energy_eV": 7.87}, "HSE06": {"program": "our DFT code", "charge": -2, "energy_eV": 8.05, "by_charge_with_fermi_level_at_valence_band_top_eV": {"0": 13.27, "−2": 15.29}}, "rev-vdW-DF2": {"program": "VASP, shifted towards our DFT code", "charge": -2, "energy_eV": 7.85}, "agreement": {"on_the_sign": "they agree", "spread_eV": 0.2, "spread_as_percent_of_the_mean_size": 3}}, "explaining_quantities": {"about": "These are for the first supercell, and the charges that came out stable, except those whose energy is only an estimate. Each functional relaxes from the last one's structure, and stops once it's predicted to gain under 8 meV more (16 in r²SCAN, after its first step), so distances may be a few hundredths of an Å off its own minimum, or still the last one's. One k-point can split bonds that should be equal, by as much as 6% for a soft centre in a narrow gap, and so a splitting of that size doesn't show a real distortion. A guest's move off its site may be false too. Orbitals are Kohn–Sham ones at the supercell's one k-point, which misses the band edges, and count from that functional's own valence-band top with no correction for the cell's charge, so they aren't transition levels. The nearest atoms needn't all be bonded.", "host_band_edges_on_r²SCAN's_structure_with_the_mean_potentials_aligned": {"r²SCAN": {"valence_band_top_eV": 0.0, "conduction_band_bottom_eV": 5.95}, "HSE06": {"valence_band_top_eV": -0.82, "conduction_band_bottom_eV": 6.43}}, "host_static_permittivity_in_r²SCAN_principal_values": [11.6, 11.6, 11.6], "r²SCAN": {"moments_and_shares": "within VASP's atomic spheres", "nearest_atoms_of_the_replaced_atom_Å": {"O": [2.11, 2.11, 2.11, 2.11, 2.26, 2.26, 2.26, 2.26]}, "by_charge": {"+1": {"is_settled": false, "nearest_atoms_Å": {"O": [2.06, 2.13, 2.23, 2.29, 2.32, 2.35, 2.37], "Si": [2.86]}, "guest_off_its_site_Å": 0.29, "largest_move_of_a_host_atom_Å": 1.4, "the_cell's_moment_μB": 1, "moment_on_the_guest_μB": 0.04, "highest_filled_orbital": {"eV": 0.2, "percent_on_the_guest": 6}, "lowest_empty_orbital": {"eV": 0.55, "percent_on_the_guest": 6}}, "0": {"nearest_atoms_Å": {"O": [2.15, 2.15, 2.26, 2.27, 2.3, 2.39, 2.51, 2.6]}, "guest_off_its_site_Å": 0.23, "largest_move_of_a_host_atom_Å": 0.92, "the_cell's_moment_μB": 0, "highest_filled_orbital": {"eV": 0.04, "percent_on_the_guest": 2}, "lowest_empty_orbital": {"eV": 3.09, "percent_on_the_guest": 0}}, "-1": {"nearest_atoms_Å": {"O": [2.2, 2.21, 2.22, 2.22, 2.41, 2.41, 2.42, 2.56]}, "guest_off_its_site_Å": 0.05, "largest_move_of_a_host_atom_Å": 0.28, "percent_of_the_trapped_carrier_on_the_guest": 3}, "-2": {"nearest_atoms_Å": {"O": [2.22, 2.22, 2.22, 2.22, 2.46, 2.46, 2.46, 2.46]}, "guest_off_its_site_Å": 0.0, "largest_move_of_a_host_atom_Å": 0.2, "the_cell's_moment_μB": 0, "highest_filled_orbital": {"eV": 0.1, "percent_on_the_guest": 2}, "lowest_empty_orbital": {"eV": 5.94, "percent_on_the_guest": 0}}}}, "HSE06": {"moments_and_shares": "Hirshfeld's and Voronoi's, in our DFT code", "nearest_atoms_of_the_replaced_atom_Å": {"O": [2.12, 2.12, 2.12, 2.12, 2.26, 2.26, 2.26, 2.26]}, "by_charge": {"+2": {"is_settled": false, "nearest_atoms_Å": {"O": [2.05, 2.16, 2.18, 2.23, 2.32, 2.38, 2.45], "Si": [2.82]}, "guest_off_its_site_Å": 0.35, "largest_move_of_a_host_atom_Å": 1.56, "the_cell's_moment_μB": 2, "moment_on_the_guest_μB": 0.04, "highest_filled_orbital": {"eV": 0.19, "percent_on_the_guest": 6}, "lowest_empty_orbital": {"eV": 1.6, "percent_on_the_guest": 2}}, "0": {"is_settled": false, "nearest_atoms_Å": {"O": [2.14, 2.15, 2.26, 2.27, 2.29, 2.38, 2.51, 2.6]}, "guest_off_its_site_Å": 0.24, "largest_move_of_a_host_atom_Å": 0.95, "the_cell's_moment_μB": 0, "highest_filled_orbital": {"eV": 0.07, "percent_on_the_guest": 3}, "lowest_empty_orbital": {"eV": 5.43, "percent_on_the_guest": 0}}, "-2": {"is_settled": false, "nearest_atoms_Å": {"O": [2.21, 2.21, 2.21, 2.21, 2.45, 2.45, 2.45, 2.45]}, "guest_off_its_site_Å": 0.0, "largest_move_of_a_host_atom_Å": 0.19, "the_cell's_moment_μB": 0, "highest_filled_orbital": {"eV": 0.14, "percent_on_the_guest": 3}, "lowest_empty_orbital": {"eV": 7.22, "percent_on_the_guest": 0}}}}, "DD-RSH-CAM": {"moments_and_shares": "Hirshfeld's and Voronoi's, in our DFT code", "nearest_atoms_of_the_replaced_atom_Å": {"O": [2.13, 2.13, 2.13, 2.13, 2.26, 2.26, 2.26, 2.26]}, "by_charge": {"+2": {"is_settled": false, "nearest_atoms_Å": {"O": [2.04, 2.16, 2.19, 2.22, 2.33, 2.38, 2.47], "Si": [2.82]}, "guest_off_its_site_Å": 0.39, "largest_move_of_a_host_atom_Å": 1.58, "the_cell's_moment_μB": 2, "moment_on_the_guest_μB": 0.02, "highest_filled_orbital": {"eV": 0.17, "percent_on_the_guest": 5}, "lowest_empty_orbital": {"eV": 3.96, "percent_on_the_guest": 1}}, "0": {"is_settled": false, "nearest_atoms_Å": {"O": [2.15, 2.16, 2.26, 2.27, 2.28, 2.38, 2.53, 2.58]}, "guest_off_its_site_Å": 0.24, "largest_move_of_a_host_atom_Å": 0.98, "the_cell's_moment_μB": 0, "highest_filled_orbital": {"eV": 0.06, "percent_on_the_guest": 1}, "lowest_empty_orbital": {"eV": 7.65, "percent_on_the_guest": 0}}, "-1": {"is_settled": false, "nearest_atoms_Å": {"O": [2.2, 2.22, 2.23, 2.24, 2.38, 2.39, 2.42, 2.61]}, "guest_off_its_site_Å": 0.08, "largest_move_of_a_host_atom_Å": 0.3, "the_cell's_moment_μB": 1, "moment_on_the_guest_μB": 0.01, "highest_filled_orbital": {"eV": 0.11, "percent_on_the_guest": 3}, "lowest_empty_orbital": {"eV": 3.77, "percent_on_the_guest": 2}}, "-2": {"is_settled": false, "nearest_atoms_Å": {"O": [2.23, 2.23, 2.23, 2.23, 2.45, 2.45, 2.45, 2.45]}, "guest_off_its_site_Å": 0.0, "largest_move_of_a_host_atom_Å": 0.19, "the_cell's_moment_μB": 0, "highest_filled_orbital": {"eV": 0.12, "percent_on_the_guest": 2}, "lowest_empty_orbital": {"eV": 8.86, "percent_on_the_guest": 0}}}}}, "structure": {"host": {"relaxed_in": "r²SCAN", "relaxed_by": "our DFT code", "origin_choice": 2, "cell": {"a": 6.581, "c": 5.971}, "sites": [["Hf", "4a", 0, 0.75, 0.125], ["Si", "4b", 0, 0.25, 0.375], ["O", "16h", 0, 0.0654, 0.1948]], "starting_structure": "a measured one from the Crystallography Open Database"}, "defect_in_r²SCAN": {"supercell_vectors_Å": [[6.581, -6.581, 5.971], [6.581, 6.581, 5.971], [-6.581, -6.581, 5.971]], "the_16_nearest_atoms_from_the_guest_by_charge_Å": {"+1, not settled": [["O", 0.07, -2.05, 0.23], ["O", 0.37, 1.82, -1.05], ["O", -2.15, 0.24, -0.55], ["O", -1.24, 0.22, 1.91], ["O", 1.34, 0.23, 1.89], ["O", 2.27, 0.17, -0.56], ["O", 0.06, -1.02, -2.14], ["Si", 0.06, 0.19, 2.85], ["O", -0.09, 1.62, -2.37], ["Si", 0.06, 0.11, -3.23], ["Si", 0.06, -3.18, 1.34], ["Hf", 0.06, -3.04, -1.65], ["Hf", -3.21, 0.22, 1.31], ["Hf", 3.31, 0.21, 1.31], ["Si", -3.29, 0.21, -1.68], ["Si", 3.43, 0.19, -1.69]], "0": [["O", -2.09, 0.15, -0.49], ["O", 0.23, -2.13, 0.25], ["O", 1.84, 0.59, -1.19], ["O", 0.15, 2.25, 0.19], ["O", -1.14, 0.09, 2.0], ["O", 1.47, 0.08, 1.88], ["O", 0.13, -1.26, -2.17], ["O", 0.84, 1.21, -2.14], ["Si", 0.2, 0.09, 2.89], ["Si", 0.29, -0.08, -3.19], ["Hf", -3.11, 0.12, 1.39], ["Si", 0.19, -3.25, 1.38], ["Hf", 0.17, -3.22, -1.59], ["Si", -3.22, 0.1, -1.62], ["Si", 0.16, 3.38, 1.35], ["Hf", 3.48, 0.11, 1.5]], "-1": [["O", 0.02, -2.18, 0.33], ["O", -2.17, 0.03, -0.42], ["O", 0.02, 2.21, 0.27], ["O", 2.18, 0.04, -0.43], ["O", 0.03, -1.24, -2.07], ["O", -1.29, 0.02, 2.04], ["O", 1.32, 0.01, 2.03], ["O", -0.1, 1.31, -2.2], ["Si", 0.01, 0.01, 2.96], ["Si", 0.0, -0.06, -3.12], ["Hf", -3.25, 0.02, 1.44], ["Hf", 3.27, 0.02, 1.44], ["Hf", 0.02, -3.26, -1.51], ["Si", 0.02, 3.32, 1.43], ["Si", 0.01, -3.31, 1.46], ["Si", -3.32, 0.02, -1.53]], "-2": [["O", 2.19, 0.0, -0.37], ["O", 0.0, -2.19, 0.37], ["O", -2.19, 0.0, -0.37], ["O", 0.0, 2.19, 0.37], ["O", 0.0, 1.3, -2.09], ["O", 0.0, -1.3, -2.09], ["O", -1.3, 0.0, 2.09], ["O", 1.3, 0.0, 2.09], ["Si", 0.0, 0.0, 3.01], ["Si", 0.0, 0.0, -3.02], ["Hf", 3.25, 0.0, 1.48], ["Hf", 0.0, 3.25, -1.48], ["Hf", 0.0, -3.25, -1.48], ["Hf", -3.25, 0.0, 1.48], ["Si", 3.33, 0.0, -1.49], ["Si", -3.33, 0.0, -1.49]]}}}, "notes": {"on all the methods": ["Charges from +2 to −4 were calculated, in a supercell of 96 atoms whose images lie 11.1 Å apart. There, at one mean-value k-point, away from Γ, VASP relaxed 75 defect structures with PBEsol, and then, with r²SCAN, the best at each charge that the defect held. A relaxation stops, often at its first step in the second functional, once it is predicted to gain under 4 meV more in the first or 8 meV in the second (16 after its first step), and that gain is counted. One that runs out of steps may have up to 50 meV left. The size correction (after Kumagai and Oba) uses a static permittivity of 11.6. Of the structures in PBEsol, 40 began from random distortions, at charges of +2, +1, 0 and −2, and 35 of these came to no usable end. Where PBEsol left other forms near the best there, the lowest few were relaxed in r²SCAN too. Last, one in PBEsol began from the best structure of a nearby charge. That stage found no clearly lower state that is counted.", "This Cd has no valence electron left to give once the defect's charge is −2, so at 0 the further holes are on the host's atoms.", "Only the nearest neighbours are listed, so longer bonds may be left out.", "Every value leaves out spin–orbit coupling, which in r²SCAN hardly changes the host's gap.", "The host was relaxed with its symmetry kept. On a coarser k-mesh that both codes took, VASP's gap with the supercell's PAW files differs from our DFT code's in HSE06 by −0.108 eV (−1.5%), and in DD-RSH-CAM by −0.195 eV (−2.2%). The conduction-band bottom is set by our DFT code's gap, so depths below it from VASP's cells would change by as much against VASP's own.", "DD-RSH-CAM's share of exact exchange comes from the electronic permittivity in r²SCAN, and wasn't made self-consistent. Fitted to the screening in the random-phase approximation on r²SCAN's bands, its inverse range is 1.49 Å⁻¹.", "The search can still miss a lower structure. In 91 settled defects of a random sample, twelve further random starting structures at each charge that they held lowered the least energy at some Fermi level by over 0.1 eV in 11, in r²SCAN's first supercell. The median of those falls was 0.4 eV (17% of the gap), and the largest 1.9 eV. Counting unstable charges too, 27 of 424 states fell by over 0.1 eV. This record's values include no such further random structures.", "To scale any error here, 0.1 eV is 1.4% of this crystal's gap in HSE06. The tests and other runs of ours that the methods' notes cite mostly used earlier builds of the programs."], "on r²SCAN": ["Aligned by the mean electrostatic potential, HSE06's valence-band top lies 0.82 eV below r²SCAN's, and its conduction-band bottom 0.48 eV above r²SCAN's, whose gap is 5.95 eV with the supercell's settings. Unless it is said below, a deep level stays put while those edges move, so its depth changes by that edge's shift.", "With r²SCAN, VASP also relaxed the states that are stable or nearly so in a larger supercell, of 252 atoms whose images lie 14.5 Å apart, and corrected them likewise. That changed their energies by −0.04 eV at +1, −0.01 eV at 0, 0.00 eV at −1 with the hole trapped and +0.04 eV at −2. The results include those changes, while the structures and the relaxation that follows a capture are the first cell's. Any other charge takes the change of the nearest one that was repeated without a trapped carrier. Counting from the valence-band top, the first cell alone gave (+1/0) at 0.07 eV; (0/−1) unsettled at 0.18 eV; (−1/−2) at 1.45 eV. Not all of that is settled.", "The level (0/−1) isn't settled, since if the localised hole comes out too deep, it comes out too near the valence band. The crossing (0/−2) doesn't depend on that, and lies 0.84 eV above the valence-band top. At the level (−1/−2) the hole is localised on a single O (one with 1 Cd, 1 Hf and 1 Si neighbours). Its energy is taken from the orbital that it empties, in the distorted cell with that orbital filled, since r²SCAN would spread it out, and moves with the valence-band top from r²SCAN to HSE06.", "At a charge of −2, it has 8 O at 2.22 to 2.46 Å, where Hf had 8 O at 2.12 to 2.26 Å. At a charge of 0, it has 8 O at 2.15 to 2.60 Å, where Hf had 8 O at 2.12 to 2.26 Å, and one O atom has moved 0.9 Å off its site, and two O have formed a bond of 1.51 Å. At a charge of +1, with one unpaired electron and 51% of the atoms' spin on two O, it has 7 O at 2.06 to 2.37 Å, where Hf had 8 O at 2.12 to 2.26 Å (of which 1 O is now 2.88 Å away), and lies 0.3 Å off the site, and one O atom has moved 1.4 Å off its site, and two O have formed a bond of 1.41 Å. At a charge of −1 the defect has the localised hole. 65% of its orbital is on one O, with 17% in all on two more O nearby. The first O's bond to Si, of 1.60 Å, lengthens by 0.06 Å, its bond to Hf, of 2.04 Å, lengthens by 0.16 Å, and its bond to Cd, of 2.46 Å, lengthens by 0.10 Å.", "At a charge of −1 the defect can capture an electron from the conduction-band bottom, which frees 5.76 eV. The atoms then move, by 2.2 amu^½ Å in mass-weighted distance, and give 1.11 eV to phonons, so the emission peaks at 4.64 eV. Of that relaxation, 0.37 eV is the correction for the cell's size, mostly for the ions' polarisation beyond it. The motion and its forces are only those within the cell. By the forces that set off that motion, the phonons' mean energy is 73 meV, and so the Huang–Rhys factor is 15. That makes the band 0.67 eV wide at half its height in the cold, and 0.71 eV at 300 K. The two states' parabolas cross 4.8 eV up, which is the classical barrier to capture without light. Any error in HSE06's gap passes into these energies. Stiff modes rule the phonons' mean energy, so the Huang–Rhys factor is a lower bound. The electron is taken from its band's edge, though by this method it first traps itself in this crystal, by 0.55 eV, which would lower the zero-phonon line by as much. In our tests of an earlier version of this method in GaN, emission peaks were 0.15 to 0.9 eV too low, or 4 to 26% of its gap.", "At a charge of +1, but for the move of the valence-band top to HSE06's, holes are bound hardly more deeply than in the perfect crystal, if at all, and may lie on the host. So that charge isn't counted. By this method a hole also traps itself in the perfect crystal, by 0.36 eV, so no more than the rest of its depth binds it to the defect. Whether a charge more positive than 0 is stable isn't known, since that turns on an energy that this method can't give.", "These numbers aren't settled, and are only for information. With the Fermi level at the valence-band top, the formation energy came out at 5.55 eV at a charge of +1. Counted from the valence-band top, the runs put the level (+1/0) at 0.10 eV and the level (0/−1) at 0.19 eV.", "O₂ is taken as no richer than at 1000 K and 1 bar, and all else is at 0 K. With the Fermi level less than 3.58 eV below the conduction-band bottom its energy is below zero, so it would form until it had pushed the Fermi level back.", "The charge −1 may not be stable, since its hole moves with a band edge that may lie far beyond HSE06's. HSE06 often makes so wide a gap too narrow, by a few tenths of an eV or, in the widest, by over 2 eV, so levels may lie further from one edge or both than is given, and one just inside the true gap may be missed. The edges' error also passes into the formation energies of charged states, and of those with a shallow or localised carrier.", "The chemical potentials rest on energies at 0 K in r²SCAN, by our DFT code, of the elements, the host and any competing phases, each relaxed within its symmetry and searched for lower magnetic states in small cells. Those phases were picked from lists of known and predicted crystals by earlier calculations and learned potentials' estimates, so one may have been missed. Unmeasured cells that seem to be only the host with a little of the guest weren't counted.", "The formation energy depends only on the difference between the two chemical potentials, and other pairs may give the same.", "Between the charges +1 and 0 this Cd's Bader charge changes by only 0.03 e, so the carriers that make that difference probably lie mostly on the host's atoms.", "Between the charges 0 and −2 this Cd's Bader charge changes by only 0.01 e, so the carriers that make that difference probably lie mostly on the host's atoms."], "on HSE06": ["Our DFT code then relaxed the perfect cell and six of the defect's structures in HSE06, on the same lattice. The perfect cell's atoms moved by up to 0.01 Å, which gained 0.07 eV, and the defect's structures were given the same moves beforehand. The valence-band top and the gap of 7.24 eV are HSE06's by our DFT code for the crystal's own cell, whose atoms were relaxed likewise, but on a k-mesh and with its symmetry kept. That hardly changed the gap.", "The study in r²SCAN has these doubts. At a charge of +1, but for the move of the valence-band top to HSE06's, holes are bound hardly more deeply than in the perfect crystal, if at all, and may lie on the host. So that charge isn't counted. By this method a hole also traps itself in the perfect crystal, by 0.36 eV, so no more than the rest of its depth binds it to the defect. Whether a charge more positive than 0 is stable isn't known, since that turns on an energy that this method can't give. The hybrid started only from its structures, so a level beside a charge of +1 isn't settled here either.", "At each structure's end our DFT code searched for a lower electronic state, with the net spin free. The atoms were held in that search, so it can miss a state that is lower only once they have moved. For the states that count it found none more than 0.03 eV lower.", "With r²SCAN, VASP also relaxed the states that are stable or nearly so in a larger supercell, of 252 atoms whose images lie 14.5 Å apart, and corrected them likewise. That changed their energies by −0.04 eV at +1, −0.01 eV at 0, 0.00 eV at −1 and +0.04 eV at −2. HSE06 wasn't run in that cell, and its energies at those charges are given the same changes. Any other charge takes the change of the nearest one that was repeated without a trapped carrier. Where its own hole is spread and not trapped, that state takes the change of the one without it.", "As the Fermi level rises through the gap, the defect's charge seems to go from +2 to 0, then −2. (+2/0) isn't settled, and came out 0.23 eV above the valence-band top and 7.01 eV below the conduction-band bottom. It takes more than one electron at once (negative U), and there the charge +1 lies 0.11 eV higher. (0/−2) lies 1.01 eV above the valence-band top and 6.23 eV below the conduction-band bottom. It takes more than one electron at once, but there the charge −1 lies 0.02 eV higher, so near that a negative U isn't shown.", "Counting from the valence-band top, the study from r²SCAN's energies, in the same gap, has (+1/0) at 0.10 eV; (0/−1) unsettled at 0.19 eV; (−1/−2) at 1.49 eV. That study's energy at a charge of −1 isn't plain r²SCAN's, whose self-interaction tends to spread a carrier. The trapped hole's energy is taken from its orbital, as calculated in the same structure without that carrier. Not all of that study's levels are settled.", "At a charge of −2, it has 8 O at 2.21 to 2.45 Å, where Hf had 8 O at 2.12 to 2.26 Å. At a charge of 0, it has 8 O at 2.14 to 2.60 Å, where Hf had 8 O at 2.12 to 2.26 Å, and one O atom has moved 0.9 Å off its site, and two O have formed a bond of 1.46 Å. At a charge of +2, with two unpaired electrons and 80% of the atoms' spin on three O, it has 7 O at 2.05 to 2.45 Å, where Hf had 8 O at 2.12 to 2.26 Å (of which 1 O is now 2.91 Å away), and lies 0.4 Å off the site, and one O atom has moved 1.6 Å off its site, and two O have formed a bond of 1.31 Å.", "The defect's own relaxation in HSE06 gained 0.58 eV at +2, 0.34 eV at +1, 0.07 eV at 0, 0.02 eV at −1 and 0.02 eV at −2. With self-interaction taken out, the study in r²SCAN traps a hole 1.49 eV from the valence-band top, at a charge of −1. Methods can differ by half an eV or more on such a carrier, even on one structure.", "The following capture's numbers are only for information, and aren't settled, since one of its two states isn't counted as stable. At a charge of 0 the defect can capture an electron from the conduction-band bottom, which frees 6.21 eV. The atoms then move, by 6.9 amu^½ Å in mass-weighted distance, and give 4.92 eV to phonons, so the emission peaks at 1.30 eV. Of that relaxation, 0.34 eV is the correction for the cell's size, mostly for the ions' polarisation beyond it. The motion and its forces are only those within the cell. By the forces that set off that motion, the phonons' mean energy is 87 meV, and so the Huang–Rhys factor is 57. That makes the band 1.54 eV wide at half its height in the cold, and 1.59 eV at 300 K. The two states' parabolas cross 0.09 eV up, which is the classical barrier to capture without light. Any error in HSE06's gap passes into these energies. This capture is at the level (0/−1), 1.03 eV above the valence-band top and 6.21 eV below the conduction-band bottom. That isn't among the levels above, since the state at a charge of −1 misses being stable by 0.02 eV where it comes nearest. In that state, with one unpaired electron and 64% of the atoms' spin on one O, it has 8 O at 2.19 to 2.56 Å, where Hf had 8 O at 2.12 to 2.26 Å.", "That near the valence-band top, and at so high a charge, (+2/0) may not lie in the gap at all, given the error of the correction for the cell's size.", "HSE06 often makes so wide a gap too narrow, by a few tenths of an eV or, in the widest, by over 2 eV, so levels may lie further from one edge or both than is given, and one just inside the true gap may be missed.", "The search can miss holes that are trapped on separate anions, and the hybrid was given a further start for them only where its notes say so, on one choice of atoms. So a state with several holes may lie lower than any here, by some tenths of an eV or more, which would move or add levels on the valence band's side."], "on DD-RSH-CAM": ["Our DFT code then relaxed the perfect cell and six of the defect's structures in DD-RSH-CAM, on the same lattice. The perfect cell's atoms moved by up to 0.01 Å, which gained 0.30 eV, and the defect's structures were given the same moves beforehand. The valence-band top and the gap of 8.89 eV are DD-RSH-CAM's by our DFT code for the crystal's own cell, whose atoms were relaxed likewise, but on a k-mesh and with its symmetry kept. That narrowed the gap by 0.03 eV. DD-RSH-CAM's share of exact exchange falls from 100% at short range to 27% at long range, which is the inverse of the crystal's electronic permittivity, and is half way between at 0.3 Å. Where a band edge is made of d levels whose shell isn't full, DD-RSH-CAM's gap can be far too wide: by 1 to 3 eV in the monoxides from MnO to NiO (Liu et al., 2020, J. Phys.: Condens. Matter 32, 015502). In our tests it is 0.7 eV too wide in TiO₂, whose shell is empty, and in LiCoO₂, whose cobalt has no moment, it is 6.5 eV where HSE06 gives 4.2.", "The study in r²SCAN has these doubts. At a charge of +1, but for the move of the valence-band top to HSE06's, holes are bound hardly more deeply than in the perfect crystal, if at all, and may lie on the host. So that charge isn't counted. By this method a hole also traps itself in the perfect crystal, by 0.36 eV, so no more than the rest of its depth binds it to the defect. Whether a charge more positive than 0 is stable isn't known, since that turns on an energy that this method can't give. The hybrid started only from its structures, so a level beside a charge of +1 isn't settled here either.", "At each structure's end our DFT code searched for a lower electronic state, with the net spin free. The atoms were held in that search, so it can miss a state that is lower only once they have moved. For the states that count it found none more than 0.03 eV lower.", "With r²SCAN, VASP also relaxed the states that are stable or nearly so in a larger supercell, of 252 atoms whose images lie 14.5 Å apart, and corrected them likewise. That changed their energies by −0.04 eV at +1, −0.01 eV at 0, 0.00 eV at −1 and +0.04 eV at −2. DD-RSH-CAM wasn't run in that cell, and its energies at those charges are given the same changes. Any other charge takes the change of the nearest one that was repeated without a trapped carrier. Where its own hole is spread and not trapped, that state takes the change of the one without it.", "As the Fermi level rises through the gap, the defect's charge seems to go from +2 to 0, then −1, then −2. (+2/0) isn't settled, and came out 1.47 eV above the valence-band top and 7.43 eV below the conduction-band bottom. It takes more than one electron at once, but there the charge +1 lies 0.08 eV higher, so near that a negative U isn't shown. (0/−1) lies 1.98 eV above the valence-band top and 6.92 eV below the conduction-band bottom. (−1/−2) lies 2.16 eV above the valence-band top and 6.73 eV below the conduction-band bottom.", "Counting from the valence-band top, the study from r²SCAN's energies, in HSE06's gap of 7.2 eV, has (+1/0) at 0.10 eV; (0/−1) unsettled at 0.19 eV; (−1/−2) at 1.49 eV. That puts (+1/0) 7.14 eV and (−1/−2) 5.76 eV below HSE06's conduction-band bottom. That study's energy at a charge of −1 isn't plain r²SCAN's, whose self-interaction tends to spread a carrier. The trapped hole's energy is taken from its orbital, as calculated in the same structure without that carrier. Not all of that study's levels are settled.", "At a charge of −2, it has 8 O at 2.23 to 2.45 Å, where Hf had 8 O at 2.13 to 2.26 Å. At a charge of −1, with one unpaired electron and 79% of the atoms' spin on one O, it has 8 O at 2.20 to 2.61 Å, where Hf had 8 O at 2.13 to 2.26 Å. At a charge of 0, it has 8 O at 2.15 to 2.58 Å, where Hf had 8 O at 2.13 to 2.26 Å, and one O atom has moved 1.0 Å off its site, and two O have formed a bond of 1.43 Å. At a charge of +2, with two unpaired electrons and 90% of the atoms' spin on three O, it has 7 O at 2.04 to 2.47 Å, where Hf had 8 O at 2.13 to 2.26 Å (of which 1 O is now 2.95 Å away), and lies 0.4 Å off the site, and one O atom has moved 1.6 Å off its site, and two O have formed a bond of 1.28 Å.", "The defect's own relaxation in DD-RSH-CAM gained 1.14 eV at +2, 0.64 eV at +1, 0.13 eV at 0, 0.05 eV at −1 and 0.01 eV at −2. With self-interaction taken out, the study in r²SCAN traps a hole 1.49 eV from the valence-band top, at a charge of −1. Methods can differ by half an eV or more on such a carrier, even on one structure.", "At a charge of −1 the defect can capture an electron from the conduction-band bottom, which frees 6.73 eV. The atoms then move, by 2.7 amu^½ Å in mass-weighted distance, and give 1.46 eV to phonons, so the emission peaks at 5.27 eV. Of that relaxation, 0.37 eV is the correction for the cell's size, mostly for the ions' polarisation beyond it. The motion and its forces are only those within the cell. By the forces that set off that motion, the phonons' mean energy is 76 meV, and so the Huang–Rhys factor is 19. That makes the band 0.79 eV wide at half its height in the cold, and 0.83 eV at 300 K. The two states' parabolas cross 4.7 eV up, which is the classical barrier to capture without light. Any error in DD-RSH-CAM's gap passes into these energies. Stiff modes rule the phonons' mean energy, so the Huang–Rhys factor is a lower bound. This hybrid's light, as it's calculated here, wasn't checked against measurement.", "The charge −1 is stable by only 0.09 eV, which is within this method's error, so it may not be stable at all.", "The search can miss holes that are trapped on separate anions, and the hybrid was given a further start for them only where its notes say so, on one choice of atoms. So a state with several holes may lie lower than any here, by some tenths of an eV or more, which would move or add levels on the valence band's side."]}, "run_times": ["HSE06 single point, with a search for lower states, in our DFT code, 2 runs (96 atoms): 601 to 658 s each on 8 vCPUs (AMD EPYC).", "HSE06 relaxation, with a search for lower states, in our DFT code, 8 runs (96 atoms): 410 to 6,697 s each on 8 vCPUs (AMD EPYC, Intel Xeon).", "HSE06 band edges of the host in our DFT code (12 atoms): 18 s on 16 vCPUs (AMD EPYC).", "HSE06 relaxation of the host's own cell in our DFT code (12 atoms): 39 s on 8 vCPUs (AMD EPYC).", "HSE06 band edges of the host in our DFT code (12 atoms): 88 s on 8 vCPUs (Intel Xeon).", "DD-RSH-CAM single point, with a search for lower states, in our DFT code, 2 runs (96 atoms): 443 to 839 s each on 8 vCPUs (AMD EPYC, Intel Xeon).", "DD-RSH-CAM relaxation, with a search for lower states, in our DFT code, 7 runs (96 atoms): 620 to 6,900 s each on 8 vCPUs (AMD EPYC, Intel Xeon).", "DD-RSH-CAM band edges of the host in our DFT code (12 atoms): 33 s on 16 vCPUs (AMD EPYC).", "DD-RSH-CAM relaxation of the host's own cell in our DFT code (12 atoms): 637 s on 8 vCPUs (Intel Xeon).", "DD-RSH-CAM band edges of the host in our DFT code (12 atoms): 148 s on 8 vCPUs (Intel Xeon).", "HSE06 single point of a reference in our DFT code, 2 runs (2 atoms): 36 to 61 s each on 8 vCPUs (AMD EPYC).", "r²SCAN single point, with a search for lower states, in our DFT code, 5 runs (96 atoms): 58 to 355 s each on 8 vCPUs (AMD EPYC, Intel Xeon).", "r²SCAN single point of a reference in our DFT code, 2 runs (2 atoms): 3 to 7 s each on 8 vCPUs (AMD EPYC).", "G₀W₀ of the host in our DFT code (12 atoms): 10 s on 16 vCPUs (AMD EPYC).", "G₀W₀ of a doped supercell in our DFT code (96 atoms): 103 s on 16 vCPUs (AMD EPYC)."]}